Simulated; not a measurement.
{"formula": "Bi4V2O11", "space_group": "Cm", "property": "refractive index and optical absorption", "method": {"name": "r²SCAN by independent particles, moved to HSE06's gap, without excitons, local fields, phonons or spin–orbit coupling", "program": "dft", "known_error": "In our tests on 54 crystals with direct gaps over 1.2 eV, it missed the refractive index measured below the gap by 3% on average, while Abbe numbers were about a quarter too high, and absorption near the edge was often only half the measured."}, "notes": ["If p, d or f levels of Bi form a band edge, spin–orbit coupling mixes them, which can brighten a weak or forbidden transition, though not one that parity forbids, and can shrink the spread between polarisations.", "The onsets share the error of HSE06's gap. In our tests on 25 oxides of early transition metals to which it gave 2 to 4 eV, HSE06 missed the measured gap, mostly an edge of absorption, by 0.4 eV on average, and was usually too wide.", "Coordinates of k are in the reciprocal axes of the conventional cell.", "The remaining notes are on the crystal's structure and ground state.", "With spin–orbit coupling a gap in r²SCAN is usually too narrow, so it needn't be nearer the real one than the gap without."], "caution": "Some of these results are doubtful; see the notes after them.", "structure": {"cell": {"a": 5.68, "b": 15.153, "c": 5.63, "beta": 92.21}, "sites": [["Bi", "4b", 0, 0.1612, 0], ["Bi", "4b", 0.0706, 0.3238, 0.4774], ["V", "2a", 0.0725, 0, 0.5125], ["V", "2a", 0.502, 0, 0.9422], ["O", "2a", 0.2795, 0, 0.119], ["O", "2a", 0.3731, 0, 0.6435], ["O", "2a", 0.9185, 0, 0.7546], ["O", "4b", 0.132, 0.3988, -0.0022], ["O", "4b", 0.3007, 0.2471, 0.2246], ["O", "4b", 0.3202, 0.2501, 0.7071], ["O", "4b", 0.4914, 0.4023, 0.3817]], "relaxed_in": "r²SCAN", "starting_structure": "a calculated one from the Alexandria database"}, "values": {"refractive_index_at_long_wavelengths": 2.32, "electronic_permittivity": 5.4, "refractive_index_at_589_nm": 2.42, "refractive_index_at_589_nm_by_polarisation": {"at 16° from a": 2.4, "at 14° from c": 2.43, "along b": 2.43}, "birefringence_at_long_wavelengths": 0.033, "birefringence_at_589_nm": 0.037, "abbe_number": 19, "onset_of_direct_absorption_at_1_per_μm_eV": 3.79, "onset_above_band_gap_eV": 0.1, "onset_of_direct_absorption_at_10_per_μm_eV": 4.02, "direct_absorption_at_589_nm_per_μm": 0, "efficiency_of_an_ideal_solar_cell_0.5_μm_thick_by_direct_absorption_percent": 0.3}, "measured": ["Measured on Bi2VO5.5 (alloy): refractive index 2.42 (visible range, exact wavelength not stated; sol-gel film annealed at 650 C, spectroscopic ellipsometry).", "Measured on Bi2VO5.5 (alloy): refractive index 2.4 (film, at 532 nm)."], "ground_state": {"method": "r²SCAN", "program": "dft", "energy_above_hull_meV_per_atom": 17, "magnetic_order": "none"}, "notes_on_the_results": {"notes": ["Every transition is moved up by 0.85 eV, which makes the least direct gap 3.77 eV, as in HSE06. The band gap in HSE06 is 3.69 eV, and without phonons nothing is absorbed between the two.", "The transition across r²SCAN's least direct gap, at a point near k = (0, 0.2, 0), is weak: its Kane energy 2|p|²/m is 0.22 eV, as a mean over polarisations. The first transition at that point whose mean Kane energy is 1 eV or more lies 1.82 eV higher.", "Some polarisation reaches 1 per μm at 3.77 eV, and at 3.95 eV all of them do, a spread of 0.18 eV. The first polarisation lies along b and the last at 8° from a, 90° apart.", "Up to 11 eV, the mean ε₂, smoothed, has peaks of 8.5 at 7.2 eV and 8.3 at 8.6 eV.", "Spin–orbit coupling, which is left out, narrows the least direct gap by 0.26 eV, and may move the onsets by as much.", "The remaining notes are on the crystal's structure and ground state.", "The crystal's relaxation moved far from the starting structure.", "Such an estimate is often off by about 10 meV per atom. The estimate rests on a structure that a learned potential relaxed, and DFT didn't.", "Another structure of this formula, one from the Materials Project in space group P2_1/c, lies 11 meV per atom below the crystal.", "Without spin–orbit coupling, a wide gap in r²SCAN of an oxide of Bi is typically within about 10% of the measured edge of absorption."]}, "run_times": {"this_property": ["HSE06 single point with band energies (17 atoms, 36 k-points, bands at 4 k-points): 29 s on 16 vCPUs (AMD EPYC).", "r²SCAN single point with independent-particle optics, 2 runs (17 atoms, 64 k-points): 31 s (1 k-point for the optics, 38 empty bands) and 5.5 min (62 empty bands) on 4 vCPUs (AMD EPYC).", "Together these used 32 vCPU-minutes."]}}